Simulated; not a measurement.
{"formula": "Hf2Hg", "space_group": "I4/mmm", "property": "plasma frequency and Fermi velocity", "method": {"name": "r²SCAN", "program": "The DFT code and BoltzTraP2 26.3.1", "known_error": "In our tests on 28 metals, its plasma frequencies missed the measured ones by 13% in the median and were mostly too high, most of all in the magnets Fe and FeSn, at 1.7 and 2.6 times the measured."}, "notes": ["BoltzTraP2 interpolated the bands from 264 irreducible k-points. The sums over the Fermi surface are at 300 K, without spin–orbit coupling. The plasma frequency is Drude's, unscreened. All electrons are taken to have one mean free path λ, which isn't calculated. Correlations that make electrons heavier are left out."], "values": {"plasma_frequency_eV": 4.05, "rms_fermi_velocity_1e5_m_per_s": 4.34, "resistivity_times_mean_free_path_1e-16_ohm_m2": 14.5, "lowest_plasma_frequency_eV": 3.15, "highest_plasma_frequency_eV": 4.44, "resistivity_times_mean_free_path_along_best_axis_1e-16_ohm_m2": 12.1, "resistivity_times_mean_free_path_along_worst_axis_1e-16_ohm_m2": 23.9}, "structure": {"cell": {"a": 3.343, "c": 11.549}, "sites": [["Hf", "4e", 0, 0, 0.3347], ["Hg", "2a", 0, 0, 0]], "relaxed_in": "r²SCAN", "starting_structure": "a calculated one from the Materials Project"}, "ground_state": {"method": "r²SCAN", "program": "dft", "energy_above_hull_meV_per_atom": 0, "magnetic_order": "none"}, "notes_on_the_results": {"notes": ["The plasma frequency is 4.44 eV in the ab plane and 3.15 along c, with a root mean square of 4.05. On their own k-mesh, these sums have 0.72 states per eV and atom at the Fermi level.", "The resistivity times λ is 12.1 × 10⁻¹⁶ Ω m² in the ab plane and 23.9 along c, with a harmonic mean of 14.5."]}, "run_times": {"this_property": ["r²SCAN single point with band energies, 3 runs (3 atoms, 800 k-points): from 9 s (bands at 108 k-points) to 16 s (bands at 264 k-points) on 4 vCPUs (AMD EPYC), summing to 35 s.", "BoltzTraP2, band interpolation and Boltzmann transport, 2 runs (3 atoms, 2 bands): 5 s (108 irreducible k-points) and 5 s (264 irreducible k-points) on 4 vCPUs (Intel Xeon).", "Together these used 3.0 vCPU-minutes."]}}